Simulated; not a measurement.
{"formula": "Zr4Co3Ga16", "space_group": "P4/mmm", "property": "Bader charges", "method": {"name": "r²SCAN, with Bader's analysis of the density", "program": "our DFT code", "known_error": "In our tests on over 100 crystals, our DFT code's and VASP's mean charges of an element differed by 0.01 e in the median, and by about 0.3 e at most, in perchlorates, where our DFT code's match a calculation with all the electrons."}, "notes": ["Sites are numbered by element in the order of the structure's list, and are given only where an element's atoms differ by 0.05 e or more.", "A Bader charge is not an oxidation state: in a salt it's usually smaller, and in an alloy it also counts how the atoms share the space.", "Our own script averages the atoms' charges, and gives any maximum of the density on a bond between two like atoms of a non-metal or metalloid to those atoms.", "Electrons between the atoms, as in an electride, count as an atom's unless the density has a maximum there.", "The remaining notes are on the crystal's structure and ground state.", "r²SCAN puts the magnetic metals Cr, Fe and Co too low in energy beside many of their compounds, so one that has been made can seem unstable, most of all where that element is among its competing phases."], "values": {"mean_charges_e": {"Zr": 1.39, "Co": -0.55, "Ga": -0.24}, "charges_of_unlike_sites_e": {"Ga1": -0.42, "Ga2": -0.46, "Ga3": -0.39, "Ga4": -0.07}, "mean_basin_volumes_Å3": {"Zr": 14.9, "Co": 13.5, "Ga": 16.6}}, "structure": {"cell": {"a": 5.843, "c": 10.703}, "sites": [["Zr", "4i", 0, 0.5, 0.194], ["Co", "1a", 0, 0, 0], ["Co", "2e", 0, 0.5, 0.5], ["Ga", "2g", 0, 0, 0.2187], ["Ga", "2h", 0.5, 0.5, 0.1981], ["Ga", "4j", 0.2797, 0.2797, 0], ["Ga", "8r", 0.2527, 0.2527, 0.3811]], "relaxed_in": "r²SCAN", "starting_structure": "a calculated one from the Alexandria database"}, "ground_state": {"method": "r²SCAN", "program": "our DFT code", "energy_above_hull_meV_per_atom": 36, "magnetic_order": "none"}, "run_times": {"this_property": ["Our DFT code, r²SCAN single point with Bader charges (23 atoms, 294 k-points): 53 s on 16 vCPUs (Intel Xeon)."]}}